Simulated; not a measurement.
{"formula": "Rb4CaCd3F12", "space_group": "Im-3m", "property": "effective masses", "method": {"name": "r²SCAN without spin–orbit coupling or phonons, as the bare bands' conductivity masses, averaged over each edge's carriers at 300 K", "program": "The DFT code and BoltzTraP2 26.3.1", "known_error": "In our tests against HSE06 with spin–orbit coupling, r²SCAN's mean masses were 8% off for the electrons of 12 semiconductors and 13% off for the holes of nine, which were mostly too light."}, "notes": ["The distance to the next band is the least at one k-point, among the states within 0.1 eV of the edge.", "The calculated cell is nearly 4 copies of a smaller one. That folds the bands, so the next band can be the same one, brought from another wavevector.", "The remaining notes are on the crystal's structure and ground state.", "The gap of a halide in r²SCAN is typically 25 to 35% too narrow, by our tests."], "structure": {"cell": {"a": 8.847}, "sites": [["Rb", "8c", 0.25, 0.25, 0.25], ["Ca", "2a", 0, 0, 0], ["Cd", "6b", 0, 0.5, 0.5], ["F", "12d", 0.25, 0, 0.5], ["F", "12e", 0.2506, 0, 0]], "relaxed_in": "r²SCAN", "starting_structure": "a calculated one from the Alexandria database"}, "values": {"electron_mass_mₑ": 0.53, "electron_density_of_states_mass_mₑ": 0.52, "effective_density_of_conduction_states_at_300_K_per_cm3": 9.4e+18, "distance_to_the_next_conduction_band_eV": 2.69, "hole_mass_mₑ": 1.1, "hole_density_of_states_mass_mₑ": 1.1, "effective_density_of_valence_states_at_300_K_per_cm3": 2.8e+19, "distance_to_the_next_valence_band_eV": 0.57}, "ground_state": {"method": "r²SCAN", "program": "dft", "energy_above_hull_meV_per_atom": 0, "magnetic_order": "none"}, "run_times": {"this_property": ["r²SCAN single point with band energies, 2 runs (20 atoms, 3×3×3 k-mesh): 17 s (bands at 16 k-points) and 26 s (bands at 22 k-points) on 4 vCPUs (Intel Xeon).", "r²SCAN single point with band energies, 3 runs (20 atoms, 3×3×3 k-mesh): from 11 s (bands at 51 k-points) to 26 s (bands at 320 k-points) on 16 vCPUs (Intel Xeon), summing to 62 s.", "BoltzTraP2, band interpolation and Boltzmann transport (20 atoms, 3 bands, 69 irreducible k-points): 3 s on 4 vCPUs (AMD EPYC).", "Together these used 20 vCPU-minutes."]}}